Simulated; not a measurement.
{"formula": "ZrPdAgIn", "space_group": "F-43m", "property": "orbital make-up of the electronic states", "method": {"name": "r²SCAN, with Löwdin's projections of the states", "program": "our DFT code", "known_error": "In our tests on 61 crystals, our DFT code and VASP agreed within 0.05 eV on a centre and 1 point on a share nine times in ten, but another choice of orbitals often changes a share by 10 to 60% of itself, and typically moves a centre by 0.1 eV, or by 0.3 for an early metal's d and 0.7 for a metal's p."}, "notes": ["Our DFT code projects the states on free atoms' orbitals, made orthogonal by Löwdin's method, and our own script averages over energy, so counts and shares are approximate.", "A shell's centre is the mean energy of the middle 80% of its filled states, over all its element's atoms, and its marks are the means around their 10% and 90% points. Its count includes its share of the bonds, so a formally empty shell has one too.", "Energies are from the Fermi level, and states are counted down to −12 eV, or −17 for Zr 4d, In 5s and In 5p. A shell may have gaps between its marks, so its centre is a mean and needn't be a level. Weight in a distant band can pull a mark far out, and the centre too.", "Densities of states are of both spins, and are converged to about 5%, except beside narrow peaks and in dips. Those at the Fermi level are averaged over about 0.1 eV, so beside a steep edge they take in its tail.", "The rest of the states lies in shells that aren't named, such as most elements' outer s, or in no orbital, as between the atoms. Most metals' empty p shells aren't projected on, so their neighbours' counts and shares take in part of that weight.", "These states are calculated without spin–orbit coupling, which would split In 5p."], "values": {"filled_shells": {"Zr 4d": {"electrons_per_atom": 3.0, "centre_eV": -2.27, "lower_mark_eV": -5.8, "upper_mark_eV": -0.3}, "Pd 4d": {"electrons_per_atom": 9.3, "centre_eV": -3.31, "lower_mark_eV": -4.5, "upper_mark_eV": -2.1}, "Ag 4d": {"electrons_per_atom": 9.7, "centre_eV": -5.54, "lower_mark_eV": -6.1, "upper_mark_eV": -4.3}, "In 5s": {"electrons_per_atom": 1.2, "centre_eV": -6.37, "lower_mark_eV": -8.0, "upper_mark_eV": -2.1}, "In 5p": {"electrons_per_atom": 2.6, "centre_eV": -2.85, "lower_mark_eV": -5.8, "upper_mark_eV": -0.6}}, "states_at_the_fermi_level_per_eV_per_atom": 0.37, "mean_states_per_eV_per_atom_in_ranges_from_the_fermi_level": {"−1.5 to 0 eV": 0.58, "−0.3 to 0 eV": 0.51, "0 to 0.3 eV": 0.28, "0 to 1.5 eV": 0.38}, "shares_at_the_fermi_level_percent": {"Zr 4d": 57, "In 5p": 17, "Pd 4d": 11, "Ag 4d": 5, "In 5s": 1, "the rest": 8}, "states_at_the_fermi_level_per_eV_per_atom_of_its_element": {"Zr 4d": 0.85, "Pd 4d": 0.17, "Ag 4d": 0.077, "In 5s": 0.014, "In 5p": 0.26}}, "structure": {"cell": {"a": 6.661}, "sites": [["Zr", "4a", 0, 0, 0], ["Pd", "4c", 0.25, 0.25, 0.25], ["Ag", "4d", 0.75, 0.75, 0.75], ["In", "4b", 0.5, 0.5, 0.5]], "relaxed_in": "r²SCAN", "starting_structure": "a calculated one from the Alexandria database"}, "ground_state": {"method": "r²SCAN", "program": "our DFT code", "energy_above_hull_meV_per_atom": 38, "magnetic_order": "none"}, "notes_on_the_results": {"notes": ["Within 1.5 eV of the Fermi level the density of states, per eV and atom and averaged over about 0.1 eV, is highest (1.07) at the upper end of that range. Within 1.5 eV of the Fermi level it is lowest (0.20) at +0.35 eV."]}, "run_times": {"this_property": ["Our DFT code, r²SCAN single point with density of states (4 atoms, 9×9×9 k-mesh, 17×17×17 k-mesh for the density of states): 28 s on 4 vCPUs (AMD EPYC)."]}}